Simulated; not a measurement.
{"formula": "Rb4Pm3TmS8", "space_group": "R-3m", "property": "band gap", "method": {"name": "HSE06, without phonons or spin–orbit coupling", "program": "our DFT code", "known_error": "In our tests on six semiconductors with 4f electrons in the core, HSE06's gap was narrower than the measured one, mostly an edge of absorption, by 0.35 eV on average and by up to 0.6."}, "notes": ["Whether the gap is direct is left open, since the calculated cell is nearly 4 copies of a smaller one, whose bands it folds together.", "Real 4f levels can lie within the gap, and absorb light below it.", "The remaining notes are on the crystal's structure and ground state.", "Pm and Tm are calculated as trivalent, with their 4f electrons held in the core, so those moments and levels are left out. Their PAW files are pslibrary's, regenerated with an added f projector that was set by agreement with VASP.", "Tm's empty 4f level may really lie below the conduction band, and narrow the gap."], "structure": {"cell": {"a": 8.233, "c": 22.862}, "sites": [["Rb", "3a", 0, 0, 0], ["Rb", "9e", 0.5, 0, 0], ["Pm", "9d", 0.5, 0, 0.5], ["Tm", "3b", 0, 0, 0.5], ["S", "6c", 0, 0, 0.2333], ["S", "18h", 0.1619, 0.8381, 0.5652]], "relaxed_in": "r²SCAN+rVV10", "starting_structure": "a calculated one from the Alexandria database"}, "values": {"band_gap_eV": 3.1, "gap_type": null, "least_direct_gap_eV": null}, "ground_state": {"method": "r²SCAN+rVV10", "program": "our DFT code", "energy_above_hull_meV_per_atom": 6, "band_gap_eV": 2.51, "magnetic_order_without_4f_moments": "none"}, "run_times": {"this_property": ["Our DFT code, HSE06 single point with band energies (16 atoms, 25 k-points, bands at 3 k-points): 1.9 min on 16 vCPUs (Intel Xeon)."]}}